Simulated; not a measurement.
{"formula": "Ta2C", "space_group": "P-3m1", "property": "dilute substitutional solute", "of": {"solute": "Cu"}, "method": {"name": "r²SCAN supercell, relaxed in a fixed cell and corrected for its strain", "program": "dft", "known_error": "In pure non-magnetic metals, plain r²SCAN missed 22 measured heats of solution by 0.13 eV on average and up to 0.5, 32 changes of volume by 0.6 Å³ and up to 3.8, with transition metals' the worst, and 18 bindings with a vacancy by 0.07 eV and up to 0.2, and all three heats at saturation were 0.3 to 0.7 eV too high; no compound was checked."}, "notes": ["One atom of Cu took the place of one of Ta or C in a supercell of 54 atoms that repeats every 9.3 Å, and the atoms were relaxed in the fixed cell. Each of two unlike sites was calculated.", "No site between the atoms was calculated. Each relaxation kept its starting symmetry, so a lower form with less would have been missed. Zero-point motion and the entropy of vibrations are left out.", "The values leave out spin–orbit coupling."], "caution": "The crystal's structure or ground state is in some doubt; see the notes after the results.", "values": {"replaces": "Ta", "heat_of_solution_from_its_element_eV": 2.76, "chemical_potential_of_the_replaced_atom_for_that_heat_from_its_element_eV": -0.64, "heat_of_solution_at_saturation_eV": 2.76, "change_of_volume_Å3_per_solute_atom": -2.5, "strongest_binding_with_a_neighbouring_vacancy_that_is_not_rare_at_that_chemical_potential_eV": 1.38, "that_vacancy_is_of": "C"}, "structure": {"cell": {"a": 3.11, "c": 4.943}, "sites": [["Ta", "2d", "1/3", "2/3", 0.2534], ["C", "1a", 0, 0, 0]], "relaxed_in": "r²SCAN", "starting_structure": "a measured one from the Crystallography Open Database"}, "ground_state": {"method": "r²SCAN", "program": "dft", "energy_above_hull_meV_per_atom": 0, "magnetic_order": "none"}, "notes_on_the_results": {"notes": ["Its heat of solution on Ta is 2.76 eV, counted from fcc Cu (space group Fm-3m). That is for the growth of the host that favours the solute most, with a chemical potential, counted from the element at 0 K, of −0.64 eV for Ta, in equilibrium with solid Ta₄C₃ from our own calculations. It would be 3.84 eV on C, in the growth that favours each. So those differences aren't site preferences. In a growth in which the host is poorest in Ta, the Cu prefers the site of Ta to that of C by 2.36 eV. In a growth in which the host is poorest in C, the Cu prefers the site of Ta to that of C by 0.45 eV. None of the compounds of Cu that were calculated would form first in that growth, so the heat at saturation is the same. The higher that is, the less dissolves.", "Relaxing moves the nearest atoms: 3 C by 0.05 Å outwards on average. By the cell's stress and the host's bulk modulus, each atom of Cu would shrink the crystal by 2.5 Å³, or 18% of a mean atom's volume. The Cu has next to no moment.", "Its binding energy with a vacancy of C at 2.19 Å is 1.38 eV, so they attract. There the Cu, which is on Ta, moves 0.08 Å away from the empty site. With other neighbours it is 0.82 eV for Ta at 3.03 Å, 0.09 eV for Ta at 3.11 Å and −0.47 eV for Ta at 3.08 Å. Each is counted from the solute and the vacancy in cells of their own, with every cell corrected for its strain. A lone vacancy takes 2.69 eV on C and 4.81 eV on Ta, in the growth for which the heat of solution is given. A kind that takes over 0.3 eV more than the cheapest is rare, and its binding doesn't count.", "The remaining notes are on the crystal's structure and ground state.", "Learned potentials relaxed some other structures of this formula and put them higher, and DFT didn't calculate them, so one may still be lower."]}, "run_times": {"this_property": ["Choice of a supercell: 4 s on 16 vCPUs (Intel Xeon).", "r²SCAN single point, 3 runs (3 atoms, 4,374 k-points): 35 to 93 s each on 4 vCPUs, summing to 2.8 min.", "r²SCAN single point, 20 runs: from 26 s (53 atoms, 3×3×3 k-mesh, spin-polarised) to 6.2 min (53 atoms, 243 k-points) on 16 vCPUs (AMD EPYC), summing to 37 min.", "r²SCAN relaxation in a fixed cell, 16 runs (3×3×3 k-mesh): from 18 s (54 atoms, 4 steps) to 73 s (53 atoms, 6 steps) on 16 vCPUs (AMD EPYC), summing to 12 min.", "Together these used 13 vCPU-hours.", "Its runs, timed or not, include those on the perfect crystal, but not any shared ones behind its elements' energies and its competing phases."]}}